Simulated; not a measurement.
{"formula": "LaAlBi2", "space_group": "P6/mmm", "property": "relaxed structure and formation energy", "method": {"name": "r²SCAN+rVV10", "program": "our DFT code"}, "notes": ["A learned potential took the relaxation's first steps, and DFT finished it. No distortion of lower symmetry was looked for, except any that an order of spins or orbitals brings, so the crystal may be unstable against one.", "The values with spin–orbit coupling rest on a further run, with no atom moved. All the others leave it out. In our tests on six compounds, our DFT code and VASP differed by 0.01 eV per atom on average in the coupling's effect on the formation energy.", "The hull is built from a list of measured and predicted phases of these elements, in the same method. Most of those were relaxed by a learned potential and then loosely by DFT, which in a few left the potential's cell as it was.", "Without spin–orbit coupling, which lowers free atoms of Tl, Pb, Bi and Po, the cohesive energy is too high.", "The states at the Fermi level are averaged over about 0.1 eV.", "A label such as Bi1 counts that element's sites, in the structure's order.", "The formation energy is relative to double hcp La, fcc Al and rhombohedral Bi.", "Our list of phases has no other structure of this formula, so none was compared."], "values": {"formation_energy_eV_per_atom": -0.624, "energy_above_hull_meV_per_atom": 42, "cohesive_energy_eV_per_atom": 3.89, "band_gap_eV": 0.0, "states_at_fermi_level_per_eV_per_atom": 0.26, "unenhanced_sommerfeld_coefficient_mJ_per_K2_per_mol_of_atoms": 0.62, "density_g_per_cm3": 8.18, "volume_Å3_per_atom": 29.63, "magnetic_order": "none", "formation_energy_with_spin_orbit_eV_per_atom": -0.611, "band_gap_with_spin_orbit_eV": 0.0, "states_at_fermi_level_with_spin_orbit_per_eV_per_atom": 0.28, "dimensions_of_bonding": 3, "is_polar": false, "nearest_neighbours_Å": {"Al–Al": 2.55, "Al–Bi": 2.91, "Bi–Bi": 3.23, "La–Bi": 3.34}, "neighbours": {"La": "8 Bi (2 at 3.34, 4 at 3.47 and 2 at 3.49 Å) and 2 Al at 3.44 Å", "Al": "2 Al at 2.55 Å (120° apart), 4 Bi (2 at 2.91 and 2 at 3.34 Å) and 2 La at 3.44 Å", "Bi1": "12 Al at 3.34 Å", "Bi2": "6 La at 3.34 Å [trigonal prism]", "Bi3": "4 Bi at 3.23 Å and 4 La at 3.49 Å", "Bi4": "2 Al at 2.91 Å (96° apart), 2 Bi at 3.23 Å and 4 La at 3.47 Å"}, "lowest_mixture_of_other_formulas": [{"formula": "LaBi2", "space_group": "C2/m", "share_of_atoms": 0.75, "formation_energy_eV_per_atom": -0.887, "structure_is_from": "our own calculations"}, {"formula": "Al", "share_of_atoms": 0.25}], "energy_above_that_mixture_meV_per_atom": 42}, "structure": {"cell": {"a": 13.76, "c": 4.336}, "sites": [["La", "6l", 0.2266, 0.4532, 0], ["Al", "6j", 0.185, 0, 0], ["Bi", "1b", 0, 0, 0.5], ["Bi", "2d", "1/3", "2/3", 0.5], ["Bi", "3f", 0.5, 0, 0], ["Bi", "6k", 0.3258, 0, 0.5]], "relaxed_in": "r²SCAN+rVV10", "before_relaxation": {"source": "a guess, made by putting other elements into another crystal's structure, and relaxing or resizing it with learned potentials", "space_group": "P6/mmm", "cell": {"a": 13.748, "c": 4.415}, "sites": [["La", "6l", 0.2248, 0.4496, 0], ["Al", "6j", 0.1861, 0, 0], ["Bi", "1b", 0, 0, 0.5], ["Bi", "2d", "1/3", "2/3", 0.5], ["Bi", "3f", 0.5, 0, 0], ["Bi", "6k", 0.3266, 0, 0.5]]}}, "notes_on_the_results": {"notes": ["The relaxed crystal is itself among the listed phases, one built by analogy with a form of LaGaBi₂.", "No moments survive from a start with parallel spins."], "on_the_method": {"known_error": "On compounds with a large volume per atom in our tests, it missed measured formation enthalpies by 0.06 eV per atom and volumes by 1.7% on average. Its competing phases and elements may have used any of our builds. Put on one zero, their energies agreed within 0.13 meV per atom in nine of ten, but about one magnetic run in fifty ended in another state."}}, "run_times": {"relaxation_and_ground_state": ["The learned potential PET-MAD, first guess at the structure, which DFT may not use (24 atoms): 14 s on 4 vCPUs (AMD EPYC).", "Our DFT code, r²SCAN+rVV10 single point (24 atoms, 20 k-points, spin-polarised): 46 s on 4 vCPUs (Intel Xeon).", "Our DFT code, r²SCAN+rVV10 single point, 2 runs (24 atoms, 72 k-points, light settings): 8 s and 16 s (spin-polarised) on 16 vCPUs (Intel Xeon).", "Our DFT code, r²SCAN+rVV10 relaxation, 2 runs (24 atoms): 32 s (81 k-points, 6 steps) and 33 s (192 k-points, 4 steps) on 16 vCPUs (Intel Xeon).", "Our DFT code, r²SCAN+rVV10 single point with band energies (24 atoms, 81 k-points, bands at 64 k-points): 26 s on 16 vCPUs (Intel Xeon).", "Our DFT code, r²SCAN+rVV10 single point with density of states (24 atoms, 63 k-points, 504-point k-mesh for the density of states): 26 s on 16 vCPUs (Intel Xeon).", "Our DFT code, r²SCAN+rVV10+SOC single point with density of states (24 atoms, 63 k-points, 504-point k-mesh for the density of states): 83 s on 16 vCPUs (Intel Xeon).", "Together these used 64 vCPU-minutes."]}}